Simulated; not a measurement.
{"formula": "K3MoO(SH)S3", "space_group": "Pmn2_1", "property": "spin–orbit splittings at the band edges", "method": {"name": "r²SCAN with spin–orbit coupling", "program": "dft", "known_error": "In our tests on 11 semiconductors with no atom heavier than tellurium, r²SCAN's split-off energies were typically 5% under the measured ones (in Carrier and Wei, arXiv:cond-mat/0403409), while its gaps are usually too narrow, and its spin splittings have had only one test against measurement (Sakano et al., arXiv:1205.3005)."}, "notes": ["The bands, and so the gap, were made self-consistent with spin–orbit coupling, with no atom moved.", "Coordinates of k are in the reciprocal axes of the conventional cell.", "The remaining notes are on the crystal's structure and ground state.", "The gap in r²SCAN+rVV10 is typically 20 to 30% too narrow, by our tests."], "values": {"r²SCAN_gap_without_the_coupling_eV": 2.11, "r²SCAN_gap_with_the_coupling_eV": 2.11, "valence_top_at": "zone-boundary point k = (0, 0.5, 0)", "conduction_bottom_at": "zone-boundary point k = (0, 0.5, 0)", "valence_spin_splitting_meV": 0, "valence_spin_splitting_coefficient_α_eV_Å": "under 0.05", "conduction_spin_splitting_meV": 0, "conduction_spin_splitting_coefficient_α_eV_Å": "under 0.05"}, "structure": {"cell": {"a": 9.506, "b": 6.329, "c": 8.021}, "sites": [["K", "2a", 0, 0.0014, 0], ["K", "4b", 0.229, 0.6087, 0.2578], ["Mo", "2a", 0, 0.9964, 0.5101], ["O", "2a", 0, 0.8694, 0.3184], ["H", "2a", 0, 0.593, 0.8258], ["S", "2a", 0, 0.3423, 0.4796], ["S", "2a", 0, 0.4985, 0.9764], ["S", "4b", 0.1883, 0.8993, 0.6515]], "relaxed_in": "r²SCAN+rVV10", "starting_structure": "a calculated one from the Materials Project"}, "ground_state": {"method": "r²SCAN+rVV10", "program": "dft", "energy_above_hull_meV_per_atom": 0, "magnetic_order": "none"}, "notes_on_the_results": {"notes": ["Without the coupling, neither edge is a threefold level that lies clear of the other bands, so no split-off energy is given.", "Spins at the valence edge: the band's two branches lie within 1 meV of each other. Near the zone-boundary point k = (0, 0.5, 0) they have no splitting that is linear in k, or one with a coefficient under 0.05 eV Å.", "Spins at the conduction edge: the band's two branches lie within 1 meV of each other. Near the zone-boundary point k = (0, 0.5, 0) they have no splitting that is linear in k, or one with a coefficient under 0.05 eV Å. The fit gives about 0.020, which is too small to be resolved here."]}, "run_times": {"this_property": ["r²SCAN single point, 2 runs (20 atoms): 16 s (24 k-points) and 35 s (72 k-points) on 4 vCPUs (AMD EPYC).", "r²SCAN single point with band energies, 2 runs (20 atoms, 24 k-points): 11 s (bands at 22 k-points) and 20 s (bands at 59 k-points) on 16 vCPUs (AMD EPYC).", "r²SCAN+SOC single point with band energies (20 atoms, 24 k-points, with a search for the band edges over many further k-points): 2.3 min on 16 vCPUs (AMD EPYC).", "Together these used 48 vCPU-minutes."]}}